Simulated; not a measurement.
{"material": "MgIn on AlP(001)", "family": "metallic compounds on III–V and II–VI semiconductors", "design": {"semiconductor": "AlP", "face": "(001)", "contact": "MgIn"}, "name": "MgIn on AlP(001)", "semiconductor": "AlP", "semiconductor_face": "(001)", "contact": "MgIn", "contact_structure": "relaxed from COD 1538230", "contact_space_group": "P4/mmm", "spin": "none, so any magnetic order is left out", "terminating_element": null, "segregated_element": null, "method": "Periodic cells of alternating semiconductor and contact, each with two interfaces and its own orientation of the contact, which takes the strain. The learned potential PET-MAD chose each cell's endings and arrangement. Our DFT code then relaxed all but the semiconductor's middle in r²SCAN (PAW, 480 eV). A barrier joins r²SCAN's Fermi level to the bulk's HSE06 band edges through the electrostatic potential in that middle, with spin–orbit coupling in the valence edge. It and the interface energy are means of the cell's two interfaces. The interface energy is against the bulk semiconductor and the strained contact, whose strain energy is the learned potential's, at the chemical potentials given, which are in the middle of any range that is left free, and against the pure element for any added atoms. That with no reservoir has each cell at the potentials that favour it least, of those that the two crystals allow. A relaxation has settled once its forces are under 0.12 eV/Å and the next step promises under 0.03 eV, or once they are under 0.35 eV/Å and two steps have gained under 0.03 eV.", "check_against_measurements": {"summary": "This method failed its comparison with measurements on such contacts. Against 47 published barriers of cleanly laid contacts on III–V crystals, nearly all pure metals and two on an antimony-covered face, it was 0.30 eV off (root mean square), and 0.19 eV too low on average. The difference between two contacts on one crystal was 0.22 eV off, which is worse than the 0.17 eV of predicting none, though the difference between two semiconductors under one metal did beat that. These compounds, the ordered alloys and interface energies are unchecked. So these values are this method's, and aren't known to be a real contact's.", "properties": {}}, "notes": ["every interface is clean and at 0 K; the search lets the outer 3 to 4 Å of each crystal mix, which for a reactive metal can take up most or all of the contact, as that may be only 11 Å thick", "the search is short and can miss the lowest arrangement, and the barriers have no image lowering or band bending", "the k-mesh is shifted to leave out the zone's centre, so states at a band's very edge aren't sampled; a negative barrier means that the Fermi level lies in the band, and its size is rough", "VASP supplied the band edges' small steps from the k-mesh to the true extrema, and the spin–orbit shift"], "caution": "Some of these results are doubtful; see the notes after them.", "electron_barrier_eV": 0.61, "hole_barrier_eV": 1.64, "hse06_band_gap_eV": 2.26, "interface_energy_J_per_m2": 0.43, "interface_energy_with_no_reservoir_J_per_m2": 0.92, "values_are": "means over the cells", "cells_without_a_result": 0, "barrier_standard_error_eV": 0.15, "barrier_standard_error_is": "from the difference between a cell's two interfaces", "chemical_potentials_against_the_elements_eV": {"Al": -0.75, "P": -0.75, "Mg": -0.14, "In": -0.14}, "cells": [{"contact_face": "(101)", "contact_strains_percent": [3.3, -3.3], "area_angstrom2": 104.8, "formula": "Al56In28Mg35P63", "electron_barrier_eV": 0.76, "hole_barrier_eV": 1.49, "interface_energy_J_per_m2": 0.43, "rough_electron_barriers_at_the_semiconductors_upper_and_lower_faces_from_the_field_in_its_middle_eV": [0.95, 0.57], "k_mesh": [4, 2, 1], "largest_force_eV_per_angstrom": 0.092, "relaxation_settled": true, "thickest_mixed_layer_angstrom": 0.0, "contact_atoms": 63, "contact_atoms_over_3.6_angstrom_from_the_semiconductors": 45, "structure_from_the_learned_potential": {"lattice_angstrom": [[3.869, 7.738, 0.0], [-11.608, 3.869, 0.0], [-1.891, 2.33, 37.397]], "species": ["Mg", "Mg", "In", "In", "In", "In", "In", "Mg", "In", "Mg", "Mg", "Mg", "In", "Mg", "In", "Mg", "Mg", "Mg", "Mg", "Mg", "P", "P", "P", "P", "P", "P", "P", "Al", "Al", "Al", "Al", "Al", "Al", "Al", "P", "P", "P", "P", "P", "P", "P", "Al", "Al", "Al", "Al", "Al", "Al", "Al", "P", "P", "P", "P", "P", "P", "P", "Al", "Al", "Al", "Al", "Al", "Al", "Al", "P", "P", "P", "P", "P", "P", "P", "Al", "Al", "Al", "Al", "Al", "Al", "Al", "P", "P", "P", "P", "P", "P", "P", "Al", "Al", "Al", "Al", "Al", "Al", "Al", "P", "P", "P", "P", "P", "P", "P", "Al", "Al", "Al", "Al", "Al", "Al", "Al", "P", "P", "P", "P", "P", "P", "P", "Al", "Al", "Al", "Al", "Al", "Al", "Al", "P", "P", "P", "P", "P", "P", "P", "Al", "Al", "Al", "Al", "Al", "Al", "Al", "P", "P", "P", "P", "P", "P", "P", "Mg", "Mg", "Mg", "Mg", "Mg", "In", "In", "Mg", "In", "Mg", "Mg", "Mg", "In", "In", "In", "In", "Mg", "Mg", "In", "In", "In", "In", "In", "In", "In", "Mg", "Mg", "Mg", "Mg", "Mg", "Mg", "In", "In", "In", "In", "In", "In", "Mg", "Mg", "Mg", "Mg", "Mg", "Mg"], "cartesian_positions_angstrom": [[-9.191, 8.36, -14.335], [1.744, 7.572, -14.408], [-1.267, 8.44, -14.313], [0.259, 2.148, -14.311], [-5.506, 4.139, -14.166], [-0.611, 5.276, -14.168], [-6.578, 10.713, -14.079], [-8.302, 5.237, -14.138], [-5.964, 7.492, -14.038], [-2.712, 2.949, -14.177], [-3.724, 9.784, -13.419], [-3.349, 6.075, -13.286], [-7.96, 7.705, -11.823], [0.764, 3.86, -11.816], [3.064, 7.683, -11.837], [0.037, 7.75, -11.763], [-5.626, 3.886, -11.253], [-9.292, 3.882, -11.338], [-4.966, 7.796, -11.283], [-2.189, 3.897, -11.17], [-3.824, 9.802, -10.423], [-3.88, 5.754, -10.394], [-7.691, 5.655, -10.317], [-3.869, 2.057, -10.35], [-0.014, 1.941, -10.34], [-0.086, 5.723, -10.325], [-7.637, 9.693, -10.228], [-1.906, 9.66, -8.921], [1.897, 5.776, -8.948], [-9.66, 5.819, -8.896], [-5.778, 5.776, -8.852], [-1.964, 5.847, -8.886], [-1.962, 1.9, -8.88], [-5.693, 9.728, -8.846], [-5.777, 7.746, -7.545], [-1.944, 3.874, -7.543], [-5.803, 3.843, -7.514], [-9.669, 7.741, -7.54], [1.92, 7.705, -7.549], [-9.667, 3.902, -7.497], [-1.945, 7.76, -7.533], [-0.02, -0.002, -6.151], [-0.007, 3.87, -6.159], [-7.732, 3.874, -6.134], [-7.737, 7.741, -6.158], [0.002, 7.737, -6.151], [-3.858, 3.864, -6.145], [-3.863, 7.74, -6.137], [0.0, 1.935, -4.788], [0.0, 5.804, -4.788], [-7.738, 5.804, -4.788], [-7.738, 9.673, -4.788], [-3.869, 1.935, -4.788], [-3.869, 5.804, -4.788], [-3.869, 9.673, -4.788], [-5.804, 9.673, -3.42], [-9.673, 5.804, -3.42], [-1.935, 9.673, -3.42], [-5.804, 5.804, -3.42], [1.935, 5.804, -3.42], [-1.935, 1.935, -3.42], [-1.935, 5.804, -3.42], [-9.673, 3.869, -2.052], [1.935, 3.869, -2.052], [-5.804, 3.869, -2.052], [-5.804, 7.738, -2.052], [1.935, 7.738, -2.052], [-1.935, 3.869, -2.052], [-1.935, 7.738, -2.052], [-3.869, 7.738, -0.684], [-7.738, 3.869, -0.684], [0.0, 7.738, -0.684], [-3.869, 3.869, -0.684], [-7.738, 7.738, -0.684], [0.0, 0.0, -0.684], [0.0, 3.869, -0.684], [-3.869, 9.673, 0.684], [-7.738, 5.804, 0.684], [-3.869, 1.935, 0.684], [-3.869, 5.804, 0.684], [-7.738, 9.673, 0.684], [0.0, 1.935, 0.684], [0.0, 5.804, 0.684], [-1.935, 5.804, 2.052], [-5.804, 1.935, 2.052], [1.935, 5.804, 2.052], [-1.935, 1.935, 2.052], [-5.804, 5.804, 2.052], [-5.804, 9.673, 2.052], [-9.673, 5.804, 2.052], [-1.935, 7.738, 3.42], [-5.804, 3.869, 3.42], [1.935, 7.738, 3.42], [-1.935, 3.869, 3.42], [-5.804, 7.738, 3.42], [-9.673, 3.869, 3.42], [1.935, 3.869, 3.42], [0.0, 3.869, 4.788], [0.0, 7.738, 4.788], [-7.738, 7.738, 4.788], [0.0, 0.0, 4.788], [-3.869, 3.869, 4.788], [-3.869, 7.738, 4.788], [-7.738, 3.869, 4.788], [-0.008, 5.806, 6.16], [-3.862, 1.934, 6.162], [-7.748, 9.675, 6.159], [-0.012, 1.934, 6.159], [-3.857, 5.803, 6.165], [-3.855, 9.673, 6.159], [-7.742, 5.799, 6.157], [-5.8, 9.673, 7.502], [-9.684, 5.786, 7.515], [-5.801, 5.781, 7.513], [1.921, 5.817, 7.529], [-1.92, 9.672, 7.535], [-1.937, 1.946, 7.548], [-1.927, 5.813, 7.551], [-5.783, 7.73, 8.859], [1.894, 3.858, 8.869], [-9.683, 3.85, 8.898], [1.928, 7.745, 8.92], [-5.796, 3.863, 8.916], [-1.954, 3.884, 8.927], [-1.884, 7.755, 8.937], [-7.763, 7.7, 10.152], [-7.75, 11.563, 10.276], [-3.841, 7.769, 10.232], [-7.748, 3.833, 10.255], [-0.012, 3.849, 10.292], [0.044, 7.823, 10.362], [-3.874, 3.929, 10.323], [-7.667, 5.81, 11.62], [0.019, 5.815, 11.617], [-7.668, 9.563, 11.647], [-0.021, 1.886, 11.64], [-3.974, 9.648, 11.732], [-3.891, 2.04, 11.756], [-3.951, 5.897, 11.735], [-5.844, 7.717, 12.492], [-5.882, 10.806, 12.964], [-5.827, 4.67, 12.929], [-1.897, 5.807, 13.135], [-1.972, 9.24, 13.154], [1.947, 5.327, 13.208], [-9.66, 6.122, 13.234], [-1.912, 2.068, 13.252], [-6.746, 6.714, 15.444], [-4.518, 8.872, 15.425], [1.182, 7.003, 15.568], [-9.038, 4.455, 15.614], [-1.166, 4.295, 15.546], [-7.363, 9.858, 15.578], [-1.718, 7.66, 15.538], [-6.171, 3.341, 15.53], [-3.974, 5.492, 15.554], [1.872, 3.802, 15.709], [-0.438, 1.304, 15.703], [2.346, 5.543, 18.21], [-2.218, 0.925, 18.18], [-3.552, 7.361, 18.007], [-2.916, 4.088, 18.052], [-8.047, 2.884, 18.049], [-8.653, 6.193, 18.154], [-0.635, 6.331, 18.012], [-5.098, 1.871, 17.902], [-6.379, 8.393, 18.204], [-5.814, 5.162, 18.074], [-10.878, 3.876, 18.251], [0.03, 3.186, 18.16], [0.346, 4.984, 20.636], [-0.287, 8.172, 20.51], [-5.439, 6.995, 20.807], [-4.84, 3.693, 20.544], [-5.953, 10.213, 20.954], [-10.552, 5.673, 20.763], [-2.589, 5.954, 20.56], [-3.146, 9.144, 20.53], [-8.31, 7.984, 20.776], [-7.686, 4.729, 20.681], [2.697, 7.306, 20.813], [-1.893, 2.718, 20.653]]}, "structure_relaxed_in_r2scan": {"lattice_angstrom": [[3.869, 7.738, 0.0], [-11.608, 3.869, 0.0], [-1.87, 2.332, 37.387]], "species": ["Mg", "Mg", "In", "In", "In", "In", "In", "Mg", "In", "Mg", "Mg", "Mg", "In", "Mg", "In", "Mg", "Mg", "Mg", "Mg", "Mg", "P", "P", "P", "P", "P", "P", "P", "Al", "Al", "Al", "Al", "Al", "Al", "Al", "P", "P", "P", "P", "P", "P", "P", "Al", "Al", "Al", "Al", "Al", "Al", "Al", "P", "P", "P", "P", "P", "P", "P", "Al", "Al", "Al", "Al", "Al", "Al", "Al", "P", "P", "P", "P", "P", "P", "P", "Al", "Al", "Al", "Al", "Al", "Al", "Al", "P", "P", "P", "P", "P", "P", "P", "Al", "Al", "Al", "Al", "Al", "Al", "Al", "P", "P", "P", "P", "P", "P", "P", "Al", "Al", "Al", "Al", "Al", "Al", "Al", "P", "P", "P", "P", "P", "P", "P", "Al", "Al", "Al", "Al", "Al", "Al", "Al", "P", "P", "P", "P", "P", "P", "P", "Al", "Al", "Al", "Al", "Al", "Al", "Al", "P", "P", "P", "P", "P", "P", "P", "Mg", "Mg", "Mg", "Mg", "Mg", "In", "In", "Mg", "In", "Mg", "Mg", "Mg", "In", "In", "In", "In", "Mg", "Mg", "In", "In", "In", "In", "In", "In", "In", "Mg", "Mg", "Mg", "Mg", "Mg", "Mg", "In", "In", "In", "In", "In", "In", "Mg", "Mg", "Mg", "Mg", "Mg", "Mg"], "cartesian_positions_angstrom": [[-9.139, 8.366, -14.308], [1.812, 7.616, -14.366], [-1.211, 8.441, -14.328], [0.249, 2.183, -14.321], [-5.526, 4.176, -14.166], [-0.539, 5.339, -14.255], [-6.635, 10.702, -14.099], [-8.342, 5.264, -14.184], [-6.003, 7.454, -14.072], [-2.713, 3.0, -14.227], [-3.748, 9.775, -13.656], [-3.311, 6.078, -13.404], [-7.924, 7.722, -11.796], [0.757, 3.864, -11.836], [3.107, 7.646, -11.816], [0.067, 7.738, -11.76], [-5.624, 3.875, -11.273], [-9.251, 3.855, -11.376], [-4.873, 7.8, -11.357], [-2.233, 3.887, -11.209], [-3.827, 9.802, -10.381], [-3.9, 5.746, -10.366], [-7.715, 5.653, -10.308], [-3.873, 2.044, -10.33], [-0.013, 1.944, -10.336], [-0.102, 5.712, -10.314], [-7.659, 9.687, -10.167], [-1.906, 9.66, -8.909], [1.876, 5.769, -8.941], [-9.674, 5.817, -8.906], [-5.797, 5.774, -8.865], [-1.974, 5.842, -8.887], [-1.958, 1.907, -8.89], [-5.7, 9.722, -8.844], [-5.786, 7.739, -7.54], [-1.945, 3.872, -7.536], [-5.806, 3.845, -7.507], [-9.677, 7.736, -7.532], [1.918, 7.708, -7.548], [-9.669, 3.903, -7.492], [-1.947, 7.753, -7.524], [-0.018, -0.003, -6.161], [-0.008, 3.868, -6.165], [-7.736, 3.875, -6.141], [-7.739, 7.741, -6.167], [0.001, 7.738, -6.16], [-3.862, 3.864, -6.154], [-3.872, 7.737, -6.147], [0.0, 1.935, -4.788], [0.0, 5.804, -4.788], [-7.738, 5.804, -4.788], [-7.738, 9.673, -4.788], [-3.869, 1.935, -4.788], [-3.869, 5.804, -4.788], [-3.869, 9.673, -4.788], [-5.804, 9.673, -3.42], [-9.673, 5.804, -3.42], [-1.935, 9.673, -3.42], [-5.804, 5.804, -3.42], [1.935, 5.804, -3.42], [-1.935, 1.935, -3.42], [-1.935, 5.804, -3.42], [-9.673, 3.869, -2.052], [1.935, 3.869, -2.052], [-5.804, 3.869, -2.052], [-5.804, 7.738, -2.052], [1.935, 7.738, -2.052], [-1.935, 3.869, -2.052], [-1.935, 7.738, -2.052], [-3.869, 7.738, -0.684], [-7.738, 3.869, -0.684], [0.0, 7.738, -0.684], [-3.869, 3.869, -0.684], [-7.738, 7.738, -0.684], [0.0, 0.0, -0.684], [0.0, 3.869, -0.684], [-3.869, 9.673, 0.684], [-7.738, 5.804, 0.684], [-3.869, 1.935, 0.684], [-3.869, 5.804, 0.684], [-7.738, 9.673, 0.684], [0.0, 1.935, 0.684], [0.0, 5.804, 0.684], [-1.935, 5.804, 2.052], [-5.804, 1.935, 2.052], [1.935, 5.804, 2.052], [-1.935, 1.935, 2.052], [-5.804, 5.804, 2.052], [-5.804, 9.673, 2.052], [-9.673, 5.804, 2.052], [-1.935, 7.738, 3.42], [-5.804, 3.869, 3.42], [1.935, 7.738, 3.42], [-1.935, 3.869, 3.42], [-5.804, 7.738, 3.42], [-9.673, 3.869, 3.42], [1.935, 3.869, 3.42], [0.0, 3.869, 4.788], [0.0, 7.738, 4.788], [-7.738, 7.738, 4.788], [0.0, 0.0, 4.788], [-3.869, 3.869, 4.788], [-3.869, 7.738, 4.788], [-7.738, 3.869, 4.788], [-0.006, 5.805, 6.154], [-3.861, 1.932, 6.157], [-7.748, 9.673, 6.155], [-0.01, 1.934, 6.157], [-3.859, 5.803, 6.159], [-3.854, 9.673, 6.154], [-7.743, 5.798, 6.155], [-5.799, 9.67, 7.506], [-9.684, 5.783, 7.526], [-5.801, 5.775, 7.518], [1.92, 5.812, 7.535], [-1.918, 9.667, 7.539], [-1.936, 1.942, 7.553], [-1.927, 5.81, 7.552], [-5.78, 7.726, 8.85], [1.893, 3.856, 8.874], [-9.689, 3.843, 8.898], [1.93, 7.739, 8.916], [-5.795, 3.854, 8.912], [-1.954, 3.882, 8.919], [-1.876, 7.748, 8.931], [-7.756, 7.702, 10.156], [-7.753, 11.559, 10.292], [-3.837, 7.756, 10.227], [-7.75, 3.821, 10.254], [-0.02, 3.844, 10.304], [0.049, 7.812, 10.374], [-3.872, 3.912, 10.327], [-7.646, 5.801, 11.591], [0.015, 5.804, 11.627], [-7.653, 9.552, 11.66], [-0.028, 1.885, 11.632], [-3.973, 9.628, 11.701], [-3.874, 2.028, 11.752], [-3.945, 5.882, 11.714], [-5.832, 7.701, 12.478], [-5.86, 10.781, 12.992], [-5.826, 4.69, 12.945], [-1.906, 5.852, 13.148], [-1.98, 9.279, 13.15], [1.948, 5.276, 13.198], [-9.633, 6.077, 13.197], [-1.898, 2.052, 13.262], [-6.734, 6.74, 15.452], [-4.534, 8.902, 15.473], [1.18, 6.981, 15.573], [-9.07, 4.466, 15.61], [-1.134, 4.359, 15.57], [-7.4, 9.889, 15.602], [-1.711, 7.727, 15.555], [-6.177, 3.344, 15.537], [-3.97, 5.512, 15.56], [1.867, 3.769, 15.689], [-0.438, 1.337, 15.727], [2.332, 5.567, 18.201], [-2.225, 0.941, 18.178], [-3.566, 7.35, 17.994], [-2.918, 4.061, 18.026], [-8.028, 2.937, 18.05], [-8.628, 6.212, 18.133], [-0.649, 6.346, 18.015], [-5.106, 1.877, 17.907], [-6.377, 8.413, 18.205], [-5.81, 5.163, 18.068], [-10.881, 3.908, 18.256], [0.04, 3.194, 18.161], [0.329, 5.026, 20.624], [-0.322, 8.176, 20.531], [-5.479, 6.981, 20.77], [-4.879, 3.633, 20.533], [-5.961, 10.244, 20.931], [-10.535, 5.721, 20.774], [-2.61, 5.939, 20.533], [-3.2, 9.132, 20.506], [-8.33, 7.986, 20.743], [-7.691, 4.75, 20.686], [2.686, 7.308, 20.791], [-1.894, 2.74, 20.648]]}}, {"contact_face": "(101)", "contact_strains_percent": [4.1, -1.3], "area_angstrom2": 89.8, "formula": "Al48In25Mg29P55", "electron_barrier_eV": 0.82, "hole_barrier_eV": 1.44, "interface_energy_J_per_m2": 0.45, "rough_electron_barriers_at_the_semiconductors_upper_and_lower_faces_from_the_field_in_its_middle_eV": [0.96, 0.68], "k_mesh": [4, 4, 1], "largest_force_eV_per_angstrom": 0.05, "relaxation_settled": true, "thickest_mixed_layer_angstrom": 2.0, "contact_atoms": 54, "contact_atoms_over_3.6_angstrom_from_the_semiconductors": 37, "structure_from_the_learned_potential": {"lattice_angstrom": [[3.869, 7.738, 0.0], [-7.738, 7.738, 0.0], [-2.731, -1.915, 37.708]], "species": ["Mg", "In", "Mg", "Mg", "In", "Mg", "In", "In", "In", "Mg", "In", "In", "In", "Mg", "Mg", "Mg", "Mg", "P", "P", "P", "P", "P", "P", "Al", "Al", "Al", "Al", "Al", "Al", "P", "P", "P", "P", "P", "P", "Al", "Al", "Al", "Al", "Al", "Al", "P", "P", "P", "P", "P", "P", "Al", "Al", "Al", "Al", "Al", "Al", "P", "P", "P", "P", "P", "P", "Al", "Al", "Al", "Al", "Al", "Al", "P", "P", "P", "P", "P", "P", "Al", "Al", "Al", "Al", "Al", "Al", "P", "P", "P", "P", "P", "P", "Al", "Al", "Al", "Al", "Al", "Al", "P", "P", "P", "P", "P", "P", "Al", "Al", "Al", "Al", "Al", "Al", "P", "P", "P", "P", "P", "P", "Al", "Al", "Al", "Al", "Al", "Al", "P", "P", "P", "P", "P", "P", "Mg", "Mg", "Mg", "Mg", "Mg", "In", "In", "P", "Mg", "In", "In", "Mg", "Mg", "In", "Mg", "In", "Mg", "In", "In", "In", "In", "In", "In", "Mg", "Mg", "Mg", "Mg", "Mg", "In", "In", "In", "In", "In", "Mg", "Mg", "Mg", "Mg", "Mg"], "cartesian_positions_angstrom": [[-6.147, 7.252, -14.434], [-3.945, 9.558, -14.393], [0.794, 2.594, -14.39], [-1.613, 11.901, -14.319], [-4.852, 12.619, -14.238], [-0.088, 5.79, -14.266], [2.141, 8.011, -14.254], [-2.407, 3.402, -14.158], [-3.08, 6.546, -14.183], [-0.874, 8.828, -14.15], [-7.574, 7.756, -11.952], [-0.161, 3.858, -11.96], [-3.224, 11.647, -11.898], [-4.706, 7.742, -11.833], [-0.122, 11.602, -11.703], [1.049, 7.735, -11.58], [-1.887, 7.702, -11.088], [-3.782, 9.628, -10.37], [-0.057, 9.582, -10.285], [-0.073, 5.836, -10.321], [-3.804, 5.894, -10.305], [-3.886, 13.544, -10.283], [-0.035, 1.954, -10.265], [-5.759, 9.694, -8.969], [-5.775, 5.87, -8.933], [1.903, 5.77, -8.921], [1.881, 9.641, -8.895], [-1.94, 9.709, -8.835], [-1.966, 5.754, -8.822], [-5.797, 7.781, -7.552], [-1.933, 7.736, -7.506], [1.934, 7.707, -7.538], [-5.8, 11.593, -7.554], [-1.934, 11.666, -7.54], [-1.943, 3.822, -7.505], [0.008, 0.001, -6.164], [0.014, 3.861, -6.152], [0.01, 7.737, -6.144], [-0.015, 11.609, -6.14], [-3.88, 7.741, -6.148], [-3.87, 11.615, -6.158], [0.0, 1.935, -4.788], [0.0, 5.804, -4.788], [0.0, 9.673, -4.788], [-3.869, 5.804, -4.788], [-3.869, 9.673, -4.788], [-3.869, 13.542, -4.788], [-5.804, 5.804, -3.42], [-5.804, 9.673, -3.42], [1.935, 5.804, -3.42], [1.935, 9.673, -3.42], [-1.935, 5.804, -3.42], [-1.935, 9.673, -3.42], [-5.804, 7.738, -2.052], [-5.804, 11.608, -2.052], [1.935, 7.738, -2.052], [-1.935, 3.869, -2.052], [-1.935, 7.738, -2.052], [-1.935, 11.608, -2.052], [0.0, 11.608, -0.684], [-3.869, 7.738, -0.684], [-3.869, 11.608, -0.684], [0.0, 0.0, -0.684], [0.0, 3.869, -0.684], [0.0, 7.738, -0.684], [-3.869, 5.804, 0.684], [-3.869, 9.673, 0.684], [-3.869, 13.542, 0.684], [0.0, 1.935, 0.684], [0.0, 5.804, 0.684], [0.0, 9.673, 0.684], [1.935, 9.673, 2.052], [-1.935, 5.804, 2.052], [-1.935, 9.673, 2.052], [-1.935, 13.542, 2.052], [-5.804, 9.673, 2.052], [1.935, 5.804, 2.052], [-1.935, 3.869, 3.42], [-1.935, 7.738, 3.42], [-1.935, 11.608, 3.42], [-5.804, 7.738, 3.42], [-5.804, 11.608, 3.42], [1.935, 7.738, 3.42], [0.0, 0.0, 4.788], [0.0, 3.869, 4.788], [0.0, 7.738, 4.788], [-3.869, 3.869, 4.788], [-3.869, 7.738, 4.788], [-3.869, 11.608, 4.788], [0.0, 1.934, 6.164], [0.008, 5.8, 6.157], [0.011, 9.671, 6.163], [-3.87, 5.803, 6.156], [-3.884, 9.677, 6.157], [-3.872, 13.544, 6.164], [-1.941, 9.677, 7.503], [-1.929, 5.798, 7.512], [-5.804, 5.812, 7.525], [1.945, 9.665, 7.544], [1.934, 5.8, 7.54], [-5.812, 9.677, 7.543], [-1.934, 7.74, 8.864], [-1.953, 11.605, 8.884], [-1.916, 3.877, 8.904], [-5.802, 7.74, 8.91], [1.955, 7.725, 8.925], [1.91, 3.87, 8.931], [-0.009, 7.794, 10.235], [-3.863, 3.893, 10.218], [-3.851, 7.72, 10.25], [-3.889, 11.566, 10.268], [-3.847, 15.415, 10.319], [-0.015, 3.904, 10.336], [-0.004, 1.912, 11.631], [-0.063, 5.912, 11.679], [-0.086, 9.732, 11.676], [-3.929, 5.786, 11.684], [-3.795, 13.468, 11.708], [-3.733, 9.604, 11.708], [-1.966, 11.325, 12.641], [-1.837, 8.198, 12.82], [-5.776, 9.784, 13.079], [1.93, 6.06, 13.136], [-5.807, 6.531, 13.185], [-1.942, 2.146, 13.272], [-1.969, 5.187, 13.302], [-5.484, 11.722, 14.576], [-3.15, 6.98, 15.653], [-1.414, 12.328, 15.575], [-0.917, 9.248, 15.682], [2.172, 8.405, 15.737], [-3.827, 10.184, 15.748], [-6.162, 7.903, 15.723], [-2.444, 3.795, 15.821], [-0.022, 6.193, 15.801], [-4.241, 13.347, 15.979], [0.442, 2.975, 16.091], [-2.01, 5.708, 18.334], [-2.755, 8.75, 18.306], [-3.553, 11.803, 18.414], [3.353, 7.279, 18.396], [-1.388, 2.574, 18.449], [-5.134, 6.411, 18.188], [-5.806, 9.518, 18.379], [1.111, 4.892, 18.421], [0.262, 8.01, 18.37], [-0.535, 11.084, 18.309], [-3.966, 5.159, 20.846], [-4.709, 8.195, 20.874], [-5.561, 11.283, 20.945], [1.416, 6.674, 20.908], [0.564, 9.78, 20.965], [-3.13, 13.648, 20.795], [-0.084, 1.296, 20.854], [-0.892, 4.368, 20.923], [-1.666, 7.465, 20.943], [-2.417, 10.57, 20.929]]}, "structure_relaxed_in_r2scan": {"lattice_angstrom": [[3.869, 7.738, 0.0], [-7.738, 7.738, 0.0], [-2.789, -1.948, 37.654]], "species": ["Mg", "In", "Mg", "Mg", "In", "Mg", "In", "In", "In", "Mg", "In", "In", "In", "Mg", "Mg", "Mg", "Mg", "P", "P", "P", "P", "P", "P", "Al", "Al", "Al", "Al", "Al", "Al", "P", "P", "P", "P", "P", "P", "Al", "Al", "Al", "Al", "Al", "Al", "P", "P", "P", "P", "P", "P", "Al", "Al", "Al", "Al", "Al", "Al", "P", "P", "P", "P", "P", "P", "Al", "Al", "Al", "Al", "Al", "Al", "P", "P", "P", "P", "P", "P", "Al", "Al", "Al", "Al", "Al", "Al", "P", "P", "P", "P", "P", "P", "Al", "Al", "Al", "Al", "Al", "Al", "P", "P", "P", "P", "P", "P", "Al", "Al", "Al", "Al", "Al", "Al", "P", "P", "P", "P", "P", "P", "Al", "Al", "Al", "Al", "Al", "Al", "P", "P", "P", "P", "P", "P", "Mg", "Mg", "Mg", "Mg", "Mg", "In", "In", "P", "Mg", "In", "In", "Mg", "Mg", "In", "Mg", "In", "Mg", "In", "In", "In", "In", "In", "In", "Mg", "Mg", "Mg", "Mg", "Mg", "In", "In", "In", "In", "In", "Mg", "Mg", "Mg", "Mg", "Mg"], "cartesian_positions_angstrom": [[-6.116, 7.277, -14.42], [-3.907, 9.586, -14.398], [0.812, 2.621, -14.381], [-1.599, 11.926, -14.306], [-4.812, 12.646, -14.272], [-0.094, 5.79, -14.282], [2.099, 8.024, -14.255], [-2.419, 3.427, -14.195], [-3.106, 6.54, -14.188], [-0.859, 8.85, -14.201], [-7.598, 7.738, -11.956], [-0.047, 3.85, -11.938], [-3.218, 11.664, -11.886], [-4.708, 7.724, -11.832], [-0.081, 11.616, -11.708], [1.044, 7.724, -11.577], [-1.9, 7.691, -11.073], [-3.787, 9.623, -10.378], [-0.068, 9.58, -10.29], [-0.083, 5.837, -10.31], [-3.81, 5.896, -10.278], [-3.891, 13.541, -10.254], [-0.035, 1.934, -10.257], [-5.759, 9.685, -8.974], [-5.78, 5.868, -8.928], [1.899, 5.772, -8.918], [1.878, 9.634, -8.907], [-1.947, 9.702, -8.843], [-1.969, 5.748, -8.817], [-5.796, 7.78, -7.543], [-1.934, 7.734, -7.504], [1.927, 7.707, -7.534], [-5.806, 11.588, -7.552], [-1.938, 11.657, -7.539], [-1.948, 3.814, -7.506], [0.004, 0.002, -6.171], [0.008, 3.859, -6.159], [0.006, 7.737, -6.151], [-0.016, 11.607, -6.148], [-3.879, 7.741, -6.154], [-3.874, 11.613, -6.165], [0.0, 1.935, -4.788], [0.0, 5.804, -4.788], [0.0, 9.673, -4.788], [-3.869, 5.804, -4.788], [-3.869, 9.673, -4.788], [-3.869, 13.542, -4.788], [-5.804, 5.804, -3.42], [-5.804, 9.673, -3.42], [1.935, 5.804, -3.42], [1.935, 9.673, -3.42], [-1.935, 5.804, -3.42], [-1.935, 9.673, -3.42], [-5.804, 7.738, -2.052], [-5.804, 11.608, -2.052], [1.935, 7.738, -2.052], [-1.935, 3.869, -2.052], [-1.935, 7.738, -2.052], [-1.935, 11.608, -2.052], [0.0, 11.608, -0.684], [-3.869, 7.738, -0.684], [-3.869, 11.608, -0.684], [0.0, 0.0, -0.684], [0.0, 3.869, -0.684], [0.0, 7.738, -0.684], [-3.869, 5.804, 0.684], [-3.869, 9.673, 0.684], [-3.869, 13.542, 0.684], [0.0, 1.935, 0.684], [0.0, 5.804, 0.684], [0.0, 9.673, 0.684], [1.935, 9.673, 2.052], [-1.935, 5.804, 2.052], [-1.935, 9.673, 2.052], [-1.935, 13.542, 2.052], [-5.804, 9.673, 2.052], [1.935, 5.804, 2.052], [-1.935, 3.869, 3.42], [-1.935, 7.738, 3.42], [-1.935, 11.608, 3.42], [-5.804, 7.738, 3.42], [-5.804, 11.608, 3.42], [1.935, 7.738, 3.42], [0.0, 0.0, 4.788], [0.0, 3.869, 4.788], [0.0, 7.738, 4.788], [-3.869, 3.869, 4.788], [-3.869, 7.738, 4.788], [-3.869, 11.608, 4.788], [0.002, 1.934, 6.162], [0.012, 5.8, 6.154], [0.012, 9.671, 6.161], [-3.868, 5.804, 6.156], [-3.878, 9.675, 6.155], [-3.872, 13.545, 6.162], [-1.937, 9.672, 7.512], [-1.924, 5.8, 7.518], [-5.802, 5.813, 7.531], [1.945, 9.663, 7.549], [1.936, 5.803, 7.547], [-5.807, 9.672, 7.543], [-1.923, 7.737, 8.874], [-1.944, 11.604, 8.882], [-1.912, 3.877, 8.903], [-5.793, 7.74, 8.914], [1.954, 7.729, 8.93], [1.914, 3.866, 8.922], [-0.002, 7.784, 10.265], [-3.854, 3.885, 10.228], [-3.841, 7.709, 10.264], [-3.887, 11.565, 10.262], [-3.844, 15.42, 10.321], [-0.009, 3.898, 10.339], [-0.003, 1.914, 11.628], [-0.052, 5.888, 11.673], [-0.073, 9.731, 11.697], [-3.94, 5.773, 11.692], [-3.777, 13.47, 11.692], [-3.708, 9.61, 11.683], [-1.961, 11.4, 12.576], [-1.829, 8.293, 12.905], [-5.754, 9.77, 13.049], [1.94, 5.927, 13.124], [-5.813, 6.526, 13.227], [-1.918, 2.228, 13.274], [-1.963, 5.28, 13.325], [-5.332, 11.643, 14.569], [-3.173, 6.957, 15.672], [-1.384, 12.33, 15.591], [-0.875, 9.273, 15.78], [2.167, 8.426, 15.737], [-3.77, 10.121, 15.787], [-6.148, 7.964, 15.724], [-2.423, 3.794, 15.794], [-0.071, 6.223, 15.809], [-4.221, 13.344, 15.983], [0.506, 3.062, 16.062], [-2.048, 5.693, 18.294], [-2.788, 8.734, 18.336], [-3.59, 11.758, 18.409], [3.267, 7.25, 18.403], [-1.368, 2.58, 18.383], [-5.166, 6.402, 18.178], [-5.832, 9.533, 18.363], [1.089, 4.896, 18.416], [0.228, 7.979, 18.386], [-0.542, 11.085, 18.292], [-3.999, 5.159, 20.796], [-4.736, 8.206, 20.848], [-5.575, 11.282, 20.94], [1.398, 6.646, 20.897], [0.56, 9.802, 20.908], [-3.143, 13.638, 20.772], [-0.101, 1.286, 20.809], [-0.922, 4.36, 20.882], [-1.696, 7.454, 20.909], [-2.44, 10.573, 20.896]]}}, {"contact_face": "(101)", "contact_strains_percent": [2.1, 0.6], "area_angstrom2": 89.8, "formula": "Al48In24Mg29P54", "electron_barrier_eV": 0.51, "hole_barrier_eV": 1.74, "interface_energy_J_per_m2": 0.49, "k_mesh": [6, 2, 1], "largest_force_eV_per_angstrom": 0.029, "relaxation_settled": true, "thickest_mixed_layer_angstrom": 0.0, "contact_atoms": 53, "contact_atoms_over_3.6_angstrom_from_the_semiconductors": 37, "structure_from_the_learned_potential": {"lattice_angstrom": [[3.869, 3.869, 0.0], [-11.608, 11.608, 0.0], [7.468, -4.158, 37.268]], "species": ["Mg", "Mg", "In", "Mg", "Mg", "In", "In", "In", "In", "Mg", "In", "In", "In", "Mg", "Mg", "Mg", "Mg", "Mg", "P", "P", "P", "P", "P", "P", "Al", "Al", "Al", "Al", "Al", "Al", "P", "P", "P", "P", "P", "P", "Al", "Al", "Al", "Al", "Al", "Al", "P", "P", "P", "P", "P", "P", "Al", "Al", "Al", "Al", "Al", "Al", "P", "P", "P", "P", "P", "P", "Al", "Al", "Al", "Al", "Al", "Al", "P", "P", "P", "P", "P", "P", "Al", "Al", "Al", "Al", "Al", "Al", "P", "P", "P", "P", "P", "P", "Al", "Al", "Al", "Al", "Al", "Al", "P", "P", "P", "P", "P", "P", "Al", "Al", "Al", "Al", "Al", "Al", "P", "P", "P", "P", "P", "P", "Al", "Al", "Al", "Al", "Al", "Al", "P", "P", "P", "P", "P", "P", "Mg", "Mg", "Mg", "Mg", "Mg", "Mg", "Mg", "Mg", "Mg", "In", "In", "In", "In", "In", "In", "In", "In", "In", "In", "In", "Mg", "Mg", "Mg", "Mg", "Mg", "In", "In", "In", "In", "In", "Mg", "Mg", "Mg", "Mg", "Mg"], "cartesian_positions_angstrom": [[-1.573, 4.069, -14.515], [-6.253, 8.738, -14.403], [-5.372, 11.83, -14.376], [-3.859, 6.276, -14.359], [-8.6, 11.077, -14.354], [1.571, 4.885, -14.337], [-7.684, 14.181, -14.278], [-0.835, 7.134, -14.272], [-3.085, 9.36, -14.23], [0.784, 1.795, -14.273], [-0.162, 3.912, -11.974], [-6.984, 11.538, -11.93], [-4.866, 7.864, -11.947], [-3.005, 3.869, -11.869], [-3.939, 11.638, -11.773], [2.776, 3.835, -11.766], [-9.796, 11.471, -11.288], [-1.996, 7.761, -11.273], [0.076, 1.823, -10.387], [-3.884, 5.801, -10.415], [-7.73, 13.561, -10.35], [-0.037, 5.907, -10.32], [-3.819, 9.635, -10.285], [-7.803, 9.713, -10.224], [-1.913, 1.935, -8.965], [-5.802, 9.675, -8.919], [1.947, 1.944, -8.88], [-1.959, 5.777, -8.892], [-5.768, 5.837, -8.873], [-5.842, 13.524, -8.822], [-1.926, 7.733, -7.541], [1.931, 3.892, -7.556], [-1.926, 3.844, -7.553], [-9.687, 11.622, -7.507], [-5.802, 11.583, -7.51], [-5.799, 7.756, -7.524], [-3.864, 11.608, -6.144], [-7.741, 11.604, -6.14], [-3.863, 3.861, -6.154], [-3.862, 7.744, -6.148], [-0.014, 0.006, -6.144], [0.003, 3.872, -6.155], [-7.738, 9.673, -4.788], [-7.738, 13.542, -4.788], [-3.869, 5.804, -4.788], [-3.869, 9.673, -4.788], [0.0, 1.935, -4.788], [0.0, 5.804, -4.788], [-1.935, 9.673, -3.42], [-5.804, 9.673, -3.42], [1.935, 5.804, -3.42], [-1.935, 5.804, -3.42], [-5.804, 13.542, -3.42], [-9.673, 13.542, -3.42], [-5.804, 7.738, -2.052], [-5.804, 11.608, -2.052], [-1.935, 3.869, -2.052], [-1.935, 7.738, -2.052], [-9.673, 11.608, -2.052], [1.935, 3.869, -2.052], [-3.869, 3.869, -0.684], [-3.869, 7.738, -0.684], [0.0, 0.0, -0.684], [0.0, 3.869, -0.684], [-7.738, 7.738, -0.684], [-7.738, 11.608, -0.684], [-3.869, 5.804, 0.684], [-3.869, 9.673, 0.684], [0.0, 1.935, 0.684], [0.0, 5.804, 0.684], [-7.738, 9.673, 0.684], [-7.738, 13.542, 0.684], [1.935, 5.804, 2.052], [-1.935, 5.804, 2.052], [-5.804, 13.542, 2.052], [1.935, 1.935, 2.052], [-5.804, 5.804, 2.052], [-5.804, 9.673, 2.052], [-1.935, 3.869, 3.42], [-1.935, 7.738, 3.42], [-9.673, 11.608, 3.42], [1.935, 3.869, 3.42], [-5.804, 7.738, 3.42], [-5.804, 11.608, 3.42], [0.0, 0.0, 4.788], [0.0, 3.869, 4.788], [-7.738, 7.738, 4.788], [-7.738, 11.608, 4.788], [-3.869, 3.869, 4.788], [-3.869, 7.738, 4.788], [0.007, 1.937, 6.178], [0.03, 5.807, 6.166], [-7.766, 9.67, 6.163], [-7.748, 13.543, 6.18], [-3.859, 5.804, 6.15], [-3.881, 9.669, 6.15], [-1.935, 9.665, 7.477], [-1.914, 5.804, 7.492], [-5.825, 9.667, 7.495], [1.956, 5.801, 7.563], [-9.691, 9.694, 7.56], [-9.676, 13.534, 7.572], [-5.816, 7.71, 8.858], [-1.927, 7.743, 8.868], [-5.838, 11.575, 8.881], [-1.904, 3.918, 8.91], [1.956, 3.87, 8.952], [-9.69, 11.608, 8.975], [-3.877, 7.718, 10.184], [-3.858, 3.94, 10.214], [-3.901, 11.498, 10.19], [0.033, 3.958, 10.31], [-7.732, 11.556, 10.319], [3.857, 3.875, 10.393], [-7.67, 9.514, 11.642], [-0.19, 2.031, 11.699], [-7.621, 13.469, 11.745], [-3.802, 9.569, 11.703], [-0.037, 5.977, 11.745], [-3.93, 5.875, 11.79], [-1.913, 7.869, 12.585], [-5.943, 7.446, 12.579], [-1.912, 4.571, 12.647], [1.872, 1.939, 12.977], [-5.805, 10.518, 12.896], [-9.505, 9.936, 13.258], [1.863, 5.478, 13.405], [-4.077, 6.08, 15.001], [-7.684, 12.742, 15.314], [-10.496, 11.793, 15.399], [-1.253, 7.149, 15.395], [-5.013, 11.528, 15.407], [-5.923, 8.487, 15.325], [1.597, 3.416, 15.48], [-1.547, 3.958, 15.418], [-6.01, 13.552, 17.77], [3.171, 4.277, 17.904], [0.869, 6.569, 17.76], [-1.366, 8.966, 17.854], [-3.507, 11.267, 17.921], [-9.205, 12.803, 17.956], [0.04, 3.451, 17.945], [-2.235, 5.765, 17.863], [-4.314, 8.142, 17.765], [-6.809, 10.455, 17.676], [-7.425, 12.101, 20.312], [1.839, 2.816, 20.467], [-0.447, 5.245, 20.308], [-2.756, 7.562, 20.402], [-5.059, 9.854, 20.278], [-10.533, 11.307, 20.422], [-1.226, 2.066, 20.442], [-3.522, 4.444, 20.418], [-5.801, 6.762, 20.459], [-8.155, 9.105, 20.348]]}, "structure_relaxed_in_r2scan": {"lattice_angstrom": [[3.869, 3.869, 0.0], [-11.608, 11.608, 0.0], [7.528, -4.084, 37.596]], "species": ["Mg", "Mg", "In", "Mg", "Mg", "In", "In", "In", "In", "Mg", "In", "In", "In", "Mg", "Mg", "Mg", "Mg", "Mg", "P", "P", "P", "P", "P", "P", "Al", "Al", "Al", "Al", "Al", "Al", "P", "P", "P", "P", "P", "P", "Al", "Al", "Al", "Al", "Al", "Al", "P", "P", "P", "P", "P", "P", "Al", "Al", "Al", "Al", "Al", "Al", "P", "P", "P", "P", "P", "P", "Al", "Al", "Al", "Al", "Al", "Al", "P", "P", "P", "P", "P", "P", "Al", "Al", "Al", "Al", "Al", "Al", "P", "P", "P", "P", "P", "P", "Al", "Al", "Al", "Al", "Al", "Al", "P", "P", "P", "P", "P", "P", "Al", "Al", "Al", "Al", "Al", "Al", "P", "P", "P", "P", "P", "P", "Al", "Al", "Al", "Al", "Al", "Al", "P", "P", "P", "P", "P", "P", "Mg", "Mg", "Mg", "Mg", "Mg", "Mg", "Mg", "Mg", "Mg", "In", "In", "In", "In", "In", "In", "In", "In", "In", "In", "In", "Mg", "Mg", "Mg", "Mg", "Mg", "In", "In", "In", "In", "In", "Mg", "Mg", "Mg", "Mg", "Mg"], "cartesian_positions_angstrom": [[-1.601, 4.005, -14.553], [-6.298, 8.649, -14.44], [-5.409, 11.704, -14.367], [-3.876, 6.227, -14.49], [-8.65, 10.982, -14.368], [1.47, 4.75, -14.385], [-7.795, 14.102, -14.38], [-0.931, 7.088, -14.207], [-3.106, 9.296, -14.248], [0.714, 1.699, -14.402], [-0.2, 3.92, -11.922], [-7.092, 11.584, -11.918], [-4.881, 7.839, -11.932], [-3.041, 3.877, -11.859], [-3.988, 11.631, -11.74], [2.745, 3.858, -11.782], [-9.876, 11.503, -11.373], [-1.996, 7.758, -11.252], [0.068, 1.832, -10.368], [-3.883, 5.81, -10.389], [-7.708, 13.61, -10.336], [-0.033, 5.921, -10.281], [-3.815, 9.625, -10.263], [-7.754, 9.717, -10.211], [-1.914, 1.94, -8.957], [-5.778, 9.676, -8.906], [1.961, 1.955, -8.894], [-1.955, 5.786, -8.883], [-5.767, 5.849, -8.871], [-5.809, 13.551, -8.848], [-1.924, 7.745, -7.532], [1.939, 3.892, -7.549], [-1.921, 3.851, -7.543], [-9.67, 11.635, -7.509], [-5.793, 11.605, -7.517], [-5.791, 7.759, -7.506], [-3.863, 11.609, -6.153], [-7.729, 11.607, -6.153], [-3.861, 3.862, -6.163], [-3.856, 7.744, -6.153], [-0.002, 0.006, -6.157], [0.009, 3.872, -6.163], [-7.738, 9.673, -4.788], [-7.738, 13.542, -4.788], [-3.869, 5.804, -4.788], [-3.869, 9.673, -4.788], [0.0, 1.935, -4.788], [0.0, 5.804, -4.788], [-1.935, 9.673, -3.42], [-5.804, 9.673, -3.42], [1.935, 5.804, -3.42], [-1.935, 5.804, -3.42], [-5.804, 13.542, -3.42], [-9.673, 13.542, -3.42], [-5.804, 7.738, -2.052], [-5.804, 11.608, -2.052], [-1.935, 3.869, -2.052], [-1.935, 7.738, -2.052], [-9.673, 11.608, -2.052], [1.935, 3.869, -2.052], [-3.869, 3.869, -0.684], [-3.869, 7.738, -0.684], [0.0, 0.0, -0.684], [0.0, 3.869, -0.684], [-7.738, 7.738, -0.684], [-7.738, 11.608, -0.684], [-3.869, 5.804, 0.684], [-3.869, 9.673, 0.684], [0.0, 1.935, 0.684], [0.0, 5.804, 0.684], [-7.738, 9.673, 0.684], [-7.738, 13.542, 0.684], [1.935, 5.804, 2.052], [-1.935, 5.804, 2.052], [-5.804, 13.542, 2.052], [1.935, 1.935, 2.052], [-5.804, 5.804, 2.052], [-5.804, 9.673, 2.052], [-1.935, 3.869, 3.42], [-1.935, 7.738, 3.42], [-9.673, 11.608, 3.42], [1.935, 3.869, 3.42], [-5.804, 7.738, 3.42], [-5.804, 11.608, 3.42], [0.0, 0.0, 4.788], [0.0, 3.869, 4.788], [-7.738, 7.738, 4.788], [-7.738, 11.608, 4.788], [-3.869, 3.869, 4.788], [-3.869, 7.738, 4.788], [0.005, 1.937, 6.168], [0.026, 5.806, 6.157], [-7.768, 9.67, 6.155], [-7.753, 13.542, 6.17], [-3.866, 5.803, 6.141], [-3.887, 9.669, 6.143], [-1.943, 9.664, 7.477], [-1.921, 5.8, 7.487], [-5.831, 9.668, 7.499], [1.953, 5.804, 7.555], [-9.695, 9.691, 7.554], [-9.681, 13.535, 7.568], [-5.824, 7.708, 8.846], [-1.938, 7.737, 8.848], [-5.849, 11.58, 8.869], [-1.916, 3.915, 8.892], [1.953, 3.875, 8.927], [-9.698, 11.606, 8.952], [-3.884, 7.703, 10.175], [-3.875, 3.929, 10.201], [-3.912, 11.495, 10.179], [0.028, 3.962, 10.283], [-7.746, 11.561, 10.31], [3.851, 3.874, 10.379], [-7.672, 9.521, 11.601], [-0.194, 2.038, 11.647], [-7.655, 13.474, 11.717], [-3.809, 9.553, 11.655], [-0.052, 5.974, 11.707], [-3.935, 5.852, 11.758], [-1.929, 7.832, 12.597], [-5.988, 7.396, 12.572], [-1.899, 4.54, 12.626], [1.844, 1.987, 12.98], [-5.801, 10.437, 12.919], [-9.513, 9.9, 13.224], [1.864, 5.499, 13.365], [-4.124, 6.013, 14.832], [-7.67, 12.656, 15.244], [-10.501, 11.758, 15.349], [-1.512, 7.242, 15.467], [-4.995, 11.477, 15.402], [-5.856, 8.421, 15.278], [1.648, 3.508, 15.472], [-1.492, 3.956, 15.401], [-5.927, 13.544, 17.791], [3.208, 4.337, 17.967], [0.812, 6.6, 17.741], [-1.362, 8.99, 17.982], [-3.476, 11.317, 17.982], [-9.186, 12.811, 18.003], [0.049, 3.463, 17.925], [-2.25, 5.721, 17.922], [-4.275, 8.121, 17.707], [-6.8, 10.476, 17.685], [-7.3, 12.16, 20.447], [1.889, 2.925, 20.6], [-0.432, 5.192, 20.38], [-2.746, 7.556, 20.531], [-5.007, 9.895, 20.382], [-10.399, 11.408, 20.645], [-1.216, 2.125, 20.562], [-3.51, 4.418, 20.567], [-5.796, 6.803, 20.61], [-8.088, 9.154, 20.528]]}}, {"contact_face": "(001)", "contact_strains_percent": [-4.8, -4.8], "area_angstrom2": 74.9, "formula": "Al40In24Mg31P45", "electron_barrier_eV": 0.35, "hole_barrier_eV": 1.9, "interface_energy_J_per_m2": 0.35, "rough_electron_barriers_at_the_semiconductors_upper_and_lower_faces_from_the_field_in_its_middle_eV": [0.92, -0.21], "depth_of_the_deepest_atom_whose_bonding_differs_from_the_bulks_angstrom": 4.1, "k_mesh": [4, 4, 1], "largest_force_eV_per_angstrom": 0.07, "relaxation_settled": true, "thickest_mixed_layer_angstrom": 1.7, "contact_atoms": 55, "contact_atoms_over_3.6_angstrom_from_the_semiconductors": 40, "structure_from_the_learned_potential": {"lattice_angstrom": [[3.869, 7.738, 0.0], [-7.738, 3.869, 0.0], [-2.314, -2.669, 39.072]], "species": ["In", "In", "In", "In", "In", "In", "In", "In", "Mg", "Mg", "Mg", "Mg", "Mg", "Mg", "P", "P", "P", "P", "P", "Mg", "Mg", "Al", "Al", "Al", "Al", "Al", "P", "P", "P", "P", "P", "Al", "Al", "Al", "Al", "Al", "P", "P", "P", "P", "P", "Al", "Al", "Al", "Al", "Al", "P", "P", "P", "P", "P", "Al", "Al", "Al", "Al", "Al", "P", "P", "P", "P", "P", "Al", "Al", "Al", "Al", "Al", "P", "P", "P", "P", "P", "Al", "Al", "Al", "Al", "Al", "P", "P", "P", "P", "P", "Al", "Al", "Al", "Al", "Al", "P", "P", "P", "P", "P", "Al", "Al", "Al", "Al", "Al", "P", "P", "P", "P", "P", "Mg", "Mg", "Mg", "Mg", "Mg", "Mg", "Mg", "In", "In", "In", "In", "In", "In", "In", "In", "Mg", "Mg", "Mg", "Mg", "Mg", "Mg", "Mg", "Mg", "In", "In", "In", "In", "In", "In", "In", "In", "Mg", "Mg", "Mg", "Mg", "Mg", "Mg", "Mg", "Mg"], "cartesian_positions_angstrom": [[-4.01, 4.124, -14.582], [-1.978, 8.005, -14.488], [-0.148, 2.168, -14.457], [-5.036, 7.027, -14.51], [0.923, 8.99, -14.405], [-1.121, 5.093, -14.384], [1.822, 6.075, -14.317], [-2.968, 10.883, -14.351], [-3.689, 8.112, -12.232], [0.583, 4.047, -12.148], [-5.573, 5.166, -12.241], [-2.612, 3.424, -12.149], [-0.309, 7.708, -12.054], [3.08, 7.632, -12.009], [-3.262, 5.795, -10.904], [-0.04, 1.956, -10.578], [0.287, 5.878, -10.446], [-3.85, 1.93, -10.346], [-3.831, 9.72, -10.261], [-4.002, 7.453, -9.259], [-3.977, 4.14, -9.273], [-1.572, 5.786, -9.127], [-1.885, 1.863, -9.026], [-1.898, 9.631, -8.964], [1.972, 5.933, -8.919], [-6.432, 5.791, -8.712], [-1.915, 3.877, -7.644], [-1.938, 7.672, -7.596], [1.892, 3.909, -7.523], [-5.814, 3.839, -7.503], [1.949, 7.788, -7.503], [0.002, 7.741, -6.146], [-3.826, 3.881, -6.12], [-3.86, 7.722, -6.114], [-0.039, -0.002, -6.102], [-0.057, 3.878, -6.122], [0.0, 9.673, -4.788], [-3.869, 5.804, -4.788], [-3.869, 9.673, -4.788], [0.0, 1.935, -4.788], [0.0, 5.804, -4.788], [1.935, 5.804, -3.42], [-1.935, 1.935, -3.42], [-1.935, 5.804, -3.42], [-1.935, 9.673, -3.42], [-5.804, 5.804, -3.42], [1.935, 7.738, -2.052], [-1.935, 3.869, -2.052], [-1.935, 7.738, -2.052], [-5.804, 3.869, -2.052], [1.935, 3.869, -2.052], [-3.869, 7.738, -0.684], [0.0, 0.0, -0.684], [0.0, 3.869, -0.684], [0.0, 7.738, -0.684], [-3.869, 3.869, -0.684], [-3.869, 9.673, 0.684], [0.0, 1.935, 0.684], [0.0, 5.804, 0.684], [-3.869, 1.935, 0.684], [-3.869, 5.804, 0.684], [-1.935, 5.804, 2.052], [-1.935, 9.673, 2.052], [-5.804, 5.804, 2.052], [1.935, 5.804, 2.052], [-1.935, 1.935, 2.052], [-1.935, 7.738, 3.42], [-5.804, 3.869, 3.42], [1.935, 3.869, 3.42], [1.935, 7.738, 3.42], [-1.935, 3.869, 3.42], [0.0, 3.869, 4.788], [0.0, 7.738, 4.788], [-3.869, 3.869, 4.788], [-3.869, 7.738, 4.788], [0.0, 0.0, 4.788], [0.001, 5.799, 6.157], [-3.865, 1.933, 6.157], [-3.875, 5.805, 6.158], [-3.868, 9.677, 6.157], [-0.003, 1.934, 6.169], [-1.937, 5.802, 7.516], [-1.931, 9.674, 7.518], [1.935, 5.802, 7.522], [-5.803, 5.8, 7.536], [-1.939, 1.937, 7.539], [-1.935, 7.737, 8.882], [1.927, 7.73, 8.9], [-5.798, 7.742, 8.901], [-5.792, 3.855, 8.912], [-1.948, 3.884, 8.911], [0.0, 3.876, 10.262], [-0.016, 7.774, 10.258], [-3.853, 7.701, 10.257], [-3.871, 11.601, 10.262], [-3.87, 3.869, 10.306], [-0.005, 1.935, 11.577], [-0.079, 5.832, 11.647], [-3.797, 9.643, 11.642], [-3.941, 5.793, 11.752], [-3.799, 1.943, 11.752], [-1.947, 4.902, 13.06], [-1.929, 10.572, 13.054], [1.933, 5.805, 13.067], [-6.018, 6.101, 13.279], [-1.726, 1.635, 13.283], [-0.433, 7.772, 13.398], [-3.449, 7.704, 13.398], [-0.536, 3.413, 15.5], [-7.206, 4.321, 15.493], [1.491, 7.304, 15.603], [-5.369, 8.179, 15.604], [-3.414, 2.468, 15.674], [-4.328, 5.276, 15.669], [-2.383, 9.197, 15.702], [-1.486, 6.274, 15.712], [-2.407, 4.35, 17.915], [-1.438, 1.467, 17.826], [-6.313, 6.282, 17.819], [-5.34, 3.399, 17.899], [-0.467, 8.212, 17.876], [0.486, 5.31, 17.85], [-4.37, 10.175, 17.836], [-3.411, 7.268, 17.871], [-1.453, 6.287, 20.151], [-0.476, 3.384, 20.143], [-5.328, 8.218, 20.121], [-4.365, 5.33, 20.13], [-3.386, 2.425, 20.136], [1.446, 7.255, 20.124], [-7.27, 4.361, 20.126], [-2.427, 9.191, 20.107], [-2.399, 4.362, 22.43], [-1.48, 1.475, 22.41], [-6.303, 6.303, 22.439], [-5.315, 3.407, 22.378], [-0.49, 8.232, 22.371], [0.486, 5.305, 22.422], [-4.377, 10.156, 22.36], [-3.4, 7.254, 22.382]]}, "structure_relaxed_in_r2scan": {"lattice_angstrom": [[3.869, 7.738, 0.0], [-7.738, 3.869, 0.0], [-2.318, -2.703, 39.133]], "species": ["In", "In", "In", "In", "In", "In", "In", "In", "Mg", "Mg", "Mg", "Mg", "Mg", "Mg", "P", "P", "P", "P", "P", "Mg", "Mg", "Al", "Al", "Al", "Al", "Al", "P", "P", "P", "P", "P", "Al", "Al", "Al", "Al", "Al", "P", "P", "P", "P", "P", "Al", "Al", "Al", "Al", "Al", "P", "P", "P", "P", "P", "Al", "Al", "Al", "Al", "Al", "P", "P", "P", "P", "P", "Al", "Al", "Al", "Al", "Al", "P", "P", "P", "P", "P", "Al", "Al", "Al", "Al", "Al", "P", "P", "P", "P", "P", "Al", "Al", "Al", "Al", "Al", "P", "P", "P", "P", "P", "Al", "Al", "Al", "Al", "Al", "P", "P", "P", "P", "P", "Mg", "Mg", "Mg", "Mg", "Mg", "Mg", "Mg", "In", "In", "In", "In", "In", "In", "In", "In", "Mg", "Mg", "Mg", "Mg", "Mg", "Mg", "Mg", "Mg", "In", "In", "In", "In", "In", "In", "In", "In", "Mg", "Mg", "Mg", "Mg", "Mg", "Mg", "Mg", "Mg"], "cartesian_positions_angstrom": [[-3.977, 4.151, -14.474], [-1.966, 8.019, -14.522], [-0.155, 2.181, -14.378], [-5.024, 7.018, -14.478], [0.884, 8.991, -14.311], [-1.079, 5.128, -14.378], [1.822, 6.109, -14.306], [-2.939, 10.905, -14.278], [-3.691, 8.291, -12.323], [0.625, 4.09, -12.087], [-5.346, 5.326, -12.032], [-2.445, 3.337, -12.122], [-0.517, 7.535, -11.965], [3.071, 7.604, -11.902], [-2.709, 5.86, -11.2], [-0.177, 1.992, -10.59], [0.494, 5.905, -10.366], [-3.885, 1.968, -10.365], [-3.769, 9.669, -10.213], [-3.97, 7.269, -9.499], [-3.913, 4.313, -9.491], [-1.434, 5.801, -9.128], [-1.943, 1.872, -9.019], [-1.855, 9.666, -8.915], [2.108, 5.879, -8.798], [-6.191, 5.754, -8.946], [-1.932, 3.89, -7.654], [-1.921, 7.668, -7.602], [1.9, 3.852, -7.52], [-5.843, 3.849, -7.493], [1.97, 7.802, -7.476], [0.007, 7.734, -6.159], [-3.856, 3.886, -6.165], [-3.87, 7.717, -6.156], [-0.005, 0.001, -6.11], [-0.03, 3.875, -6.158], [0.0, 9.673, -4.788], [-3.869, 5.804, -4.788], [-3.869, 9.673, -4.788], [0.0, 1.935, -4.788], [0.0, 5.804, -4.788], [1.935, 5.804, -3.42], [-1.935, 1.935, -3.42], [-1.935, 5.804, -3.42], [-1.935, 9.673, -3.42], [-5.804, 5.804, -3.42], [1.935, 7.738, -2.052], [-1.935, 3.869, -2.052], [-1.935, 7.738, -2.052], [-5.804, 3.869, -2.052], [1.935, 3.869, -2.052], [-3.869, 7.738, -0.684], [0.0, 0.0, -0.684], [0.0, 3.869, -0.684], [0.0, 7.738, -0.684], [-3.869, 3.869, -0.684], [-3.869, 9.673, 0.684], [0.0, 1.935, 0.684], [0.0, 5.804, 0.684], [-3.869, 1.935, 0.684], [-3.869, 5.804, 0.684], [-1.935, 5.804, 2.052], [-1.935, 9.673, 2.052], [-5.804, 5.804, 2.052], [1.935, 5.804, 2.052], [-1.935, 1.935, 2.052], [-1.935, 7.738, 3.42], [-5.804, 3.869, 3.42], [1.935, 3.869, 3.42], [1.935, 7.738, 3.42], [-1.935, 3.869, 3.42], [0.0, 3.869, 4.788], [0.0, 7.738, 4.788], [-3.869, 3.869, 4.788], [-3.869, 7.738, 4.788], [0.0, 0.0, 4.788], [-0.001, 5.801, 6.146], [-3.863, 1.936, 6.149], [-3.879, 5.806, 6.148], [-3.87, 9.679, 6.147], [-0.001, 1.936, 6.16], [-1.941, 5.807, 7.516], [-1.932, 9.684, 7.518], [1.933, 5.811, 7.524], [-5.804, 5.806, 7.545], [-1.937, 1.945, 7.543], [-1.936, 7.746, 8.863], [1.925, 7.738, 8.892], [-5.798, 7.755, 8.892], [-5.79, 3.86, 8.905], [-1.954, 3.895, 8.901], [-0.004, 3.895, 10.259], [-0.022, 7.785, 10.252], [-3.85, 7.715, 10.25], [-3.873, 11.608, 10.263], [-3.87, 3.875, 10.312], [-0.008, 1.952, 11.544], [-0.086, 5.854, 11.636], [-3.792, 9.647, 11.636], [-3.946, 5.812, 11.726], [-3.794, 1.945, 11.729], [-1.96, 4.929, 13.084], [-1.912, 10.54, 13.096], [1.929, 5.806, 13.064], [-6.036, 6.071, 13.264], [-1.709, 1.647, 13.269], [-0.433, 7.799, 13.407], [-3.456, 7.69, 13.391], [-0.52, 3.385, 15.478], [-7.232, 4.306, 15.466], [1.492, 7.283, 15.59], [-5.381, 8.174, 15.579], [-3.437, 2.446, 15.614], [-4.312, 5.261, 15.594], [-2.417, 9.168, 15.695], [-1.443, 6.234, 15.705], [-2.412, 4.325, 17.884], [-1.439, 1.451, 17.796], [-6.31, 6.243, 17.776], [-5.339, 3.386, 17.868], [-0.466, 8.194, 17.859], [0.494, 5.275, 17.839], [-4.368, 10.162, 17.816], [-3.422, 7.239, 17.848], [-1.469, 6.252, 20.17], [-0.461, 3.353, 20.161], [-5.31, 8.214, 20.162], [-4.39, 5.323, 20.143], [-3.38, 2.422, 20.158], [1.44, 7.249, 20.172], [-7.263, 4.329, 20.168], [-2.41, 9.172, 20.153], [-2.376, 4.342, 22.488], [-1.482, 1.45, 22.49], [-6.297, 6.306, 22.528], [-5.295, 3.384, 22.468], [-0.488, 8.21, 22.482], [0.487, 5.302, 22.524], [-4.362, 10.122, 22.462], [-3.384, 7.237, 22.485]]}}], "notes_on_the_results": {"notes": ["in cells 1, 2, 3 and 4 the two interfaces together are rich in the semiconductor's anions, as the search could choose among a face's endings and add atoms; a real contact with fewer to draw on could have another barrier", "at electron barriers under 0.04 eV the Fermi level is inside r²SCAN's own conduction band, whose electrons may hold the barrier up", "in 2 of its 4 cells the two crystals have mixed, so the interface isn't abrupt: the barrier there is that of the mixed layer found, and not of the contact's own crystal and face, and the interface energy includes the heat of that reaction, as far as this thin cell and short search let it go", "the search could add or remove atoms at the chemical potentials given, as if from a reservoir, and the interface energy includes what that gained; had the two crystals been their only source, with pure elements left over, the same cells would give 0.92 J/m², or less if those elements reacted in turn"]}, "run_times": ["structure search with the learned potential PET-MAD, 8 runs (77 to 182 atoms): 405 to 854 s each on 16 vCPUs (AMD EPYC, Intel Xeon).", "r²SCAN relaxation in our DFT code, 4 runs (140 to 182 atoms): 221 to 337 s each on 16 vCPUs (Intel Xeon).", "r²SCAN single point in our DFT code (182 atoms): 932 s on 16 vCPUs (Intel Xeon).", "r²SCAN single point in our DFT code, 3 runs (140 to 157 atoms): 165 to 311 s each on 16 vCPUs (Intel Xeon)."]}